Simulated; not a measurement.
{"formula": "Ba2BiCoO5", "space_group": "Cmc2_1", "property": "Bader charges", "method": {"name": "r²SCAN+U (U = 2.3 eV on Co), with Bader's analysis of the density", "program": "our DFT code", "known_error": "In our tests on over 100 crystals, our DFT code's and VASP's mean charges of an element differed by 0.01 e in the median, and by about 0.3 e at most, in perchlorates, where our DFT code's match a calculation with all the electrons."}, "notes": ["Sites are numbered by element in the order of the structure's list, and are given only where an element's atoms differ by 0.05 e or more.", "A Bader charge is not an oxidation state: in a salt it's usually smaller, and in an alloy it also counts how the atoms share the space.", "Our own script averages the atoms' charges, and gives any maximum of the density on a bond between two like atoms of a non-metal or metalloid to those atoms.", "The values leave out spin–orbit coupling.", "The remaining notes are on the crystal's structure and ground state.", "In our tests on oxides, the gap in r²SCAN with a U missed measured ones by 0.5 eV on average, and was about as often too wide as too narrow.", "r²SCAN+U can choose the wrong magnetic order, or give one to a crystal that really has none."], "structure": {"cell": {"a": 3.574, "b": 14.265, "c": 12.275}, "sites": [["Ba", "4a", 0, 0.0817, 0], ["Ba", "4a", 0, 0.1565, 0.3062], ["Bi", "4a", 0, 0.1964, 0.5827], ["Co", "4a", 0, 0.4542, 0.2425], ["O", "4a", 0, 0.0151, 0.6889], ["O", "4a", 0, 0.2625, 0.9626], ["O", "4a", 0, 0.3273, 0.2088], ["O", "4a", 0, 0.334, 0.6371], ["O", "4a", 0, 0.4875, 0.874]], "relaxed_in": "r²SCAN+U (U = 2.3 eV on Co)", "starting_structure": "a calculated one from the Alexandria database"}, "values": {"mean_charges_e": {"Ba": 1.56, "Bi": 1.8, "Co": 1.54, "O": -1.29}, "charges_of_unlike_sites_e": {"O1": -1.26, "O2": -1.35, "O3": -1.25, "O4": -1.32, "O5": -1.29}, "mean_basin_volumes_Å3": {"Ba": 23.9, "Bi": 19.9, "Co": 10.9, "O": 15.6}}, "ground_state": {"method": "r²SCAN+U", "program": "our DFT code", "energy_above_hull_meV_per_atom": 76, "magnetic_order": "antiferromagnetic"}, "run_times": {"this_property": ["Our DFT code, r²SCAN+U single point with Bader charges (36 atoms, 60 k-points, spin-polarised): 94 s on 16 vCPUs (AMD EPYC)."]}}